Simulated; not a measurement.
{"formula": "YAu2", "space_group": "I4/mmm", "property": "relaxed structure and ground state", "method": {"name": "revPBE", "program": "dft", "in_general": "The crystal is relaxed with density functional theory in a plane-wave PAW code, using revPBE, a GGA functional, with spin. DFT starts from a learned potential's guess (PET-MAD or PET-OMat) where that lies near the starting structure, and from the starting structure too where the guess goes far. A few collinear magnetic orders are tried wherever a moment survives, and the relaxation keeps the starting symmetry unless such an order lowers it. All this is at 0 K, for perfectly ordered crystals, without zero-point energy, spin–orbit coupling, a Hubbard U or long-range dispersion forces."}, "structure": {"cell": {"a": 3.78, "c": 9.128}, "sites": [["Y", "2a", 0, 0, 0], ["Au", "4e", 0, 0, 0.3354]], "relaxed_in": "revPBE", "starting_structure": "a calculated one from the Materials Project", "before_relaxation": {"space_group": "I4/mmm", "cell": {"a": 3.723, "c": 9.031}, "sites": [["Y", "2a", 0, 0, 0], ["Au", "4e", 0, 0, 0.3349]]}}, "values": {"volume_Å3_per_atom": 21.73, "density_g_per_cm3": 12.3, "formation_energy_eV_per_atom": -0.869, "band_gap_eV": 0.0, "magnetic_order": "none"}, "notes_on_the_results": {"notes": ["Relaxed YAu₂: space group I4/mmm, 3 atoms in the primitive cell, 21.73 Å³ per atom, 12.30 g/cm³", "Neighbours: Y has 10 Au (2 at 3.06 and 8 at 3.07 Å). Au has 5 Au (1 at 3.00 and 4 at 3.09 Å) and 5 Y (1 at 3.06 and 4 at 3.07 Å). The shortest Y–Y distance is 3.78 Å.", "Formation energy: −0.869 eV per atom, from hcp Y (space group P6_3/mmc) and fcc Au (space group Fm-3m).", "Magnetism: no moments. No lower state came from starting with parallel spins.", "Band gap (revPBE): none, so it is a metal. The density of states at the Fermi level, averaged over about 0.1 eV, is 0.38 per eV per atom."]}, "run_times": {"this_calculation": ["revPBE single point, 4 runs (3 atoms): from 3 s (147 k-points, spin-polarised) to 3 s (512 k-points, spin-polarised, light settings) on 4 vCPUs (AMD EPYC), summing to 12 s.", "revPBE relaxation, 2 runs (3 atoms): 5 s (576 k-points, 5 steps) and 10 s (3,888 k-points, 4 steps) on 4 vCPUs (AMD EPYC).", "revPBE single point with band energies (3 atoms, 864 k-points, bands at 278 k-points): 6 s on 4 vCPUs (AMD EPYC).", "Together these used 2.2 vCPU-minutes."]}}